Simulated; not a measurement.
{"formula": "Zr8C3O2", "space_group": "C2/m", "property": "plasma frequency and Fermi velocity", "method": {"name": "r²SCAN", "program": "The DFT code and BoltzTraP2 26.3.1", "known_error": "In our tests on 28 metals, its plasma frequencies missed the measured ones by 13% in the median and were mostly too high, most of all in the magnets Fe and FeSn, at 1.7 and 2.6 times the measured."}, "notes": ["BoltzTraP2 interpolated the bands from 2028 irreducible k-points. The sums over the Fermi surface are at 300 K, without spin–orbit coupling. The plasma frequency is Drude's, unscreened. All electrons are taken to have one mean free path λ, which isn't calculated. Correlations that make electrons heavier are left out."], "structure": {"cell": {"a": 10.726, "b": 6.588, "c": 5.671, "beta": 91.16}, "sites": [["Zr", "4i", 0.1186, 0, 0.6732], ["Zr", "4i", 0.3815, 0, 0.3308], ["Zr", "8j", 0.1249, 0.2435, 0.174], ["C", "2a", 0, 0, 0], ["C", "4h", 0, 0.2488, 0.5], ["O", "4i", 0.2604, 0, 0.999]], "relaxed_in": "r²SCAN", "starting_structure": "a calculated one from the Alexandria database"}, "values": {"plasma_frequency_eV": 2.45, "rms_fermi_velocity_1e5_m_per_s": 2.63, "resistivity_times_mean_free_path_1e-16_ohm_m2": 22.9, "lowest_plasma_frequency_eV": 1.84, "highest_plasma_frequency_eV": 2.99, "resistivity_times_mean_free_path_along_best_axis_1e-16_ohm_m2": 15.4, "resistivity_times_mean_free_path_along_worst_axis_1e-16_ohm_m2": 39.2}, "ground_state": {"method": "r²SCAN", "program": "dft", "energy_above_hull_meV_per_atom": 76, "magnetic_order": "none"}, "notes_on_the_results": {"notes": ["The plasma frequency is 2.99 eV along b, 2.38 at 17° from [10−1] and 1.84 at 17° from [101], with a root mean square of 2.45. On their own k-mesh, these sums have 0.51 states per eV and atom at the Fermi level.", "The resistivity times λ is 15.4 × 10⁻¹⁶ Ω m² along b, 24.9 at 16° from [10−1] and 39.2 at 19° from [101], with a harmonic mean of 22.9."]}, "run_times": {"this_property": ["r²SCAN single point with band energies, 8 runs (13 atoms, 240 k-points): from 11 s (bands at 105 k-points) to 34 s (bands at 1,014 k-points) on 16 vCPUs (AMD EPYC), summing to 3.0 min.", "BoltzTraP2, band interpolation and Boltzmann transport, 4 runs (13 atoms, 6 bands): from 4 s (105 irreducible k-points) to 27 s (2,028 irreducible k-points) on 4 vCPUs (AMD EPYC), summing to 41 s.", "Together these used 51 vCPU-minutes."]}}